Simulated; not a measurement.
{"formula": "ScNb4Ru5", "space_group": "P4/mmm", "property": "magnetic ground state among collinear orders", "method": {"name": "r²SCAN", "program": "dft", "known_error": "On metals with no moment on V to Ni or in an f shell in our tests, it told rightly whether a magnet has a net moment or is an antiferromagnet in 4 of 7, gave moments to 7 of 18 that have no magnetic order, and made weak magnets' moments several times too large. Its competing phases and elements may have used any of our builds. Put on one zero, their energies agreed within 0.13 meV per atom in nine of ten, but about one magnetic run in fifty ended in another state."}, "notes": ["The moments are spins alone, and a site's is that within a sphere whose radius is about 0.4 of its atom's shortest bond.", "A label such as Nb2 counts that element's sites, in the structure's order.", "The polarisation is averaged over about 0.1 eV."], "caution": "Some of these results are doubtful; see the notes after them.", "values": {"magnetic_order": "ferromagnetic", "kind_of_order_is_decided_in_this_method": false, "net_moment_μB_per_formula_unit": 1.2, "magnetisation_T": 0.088, "site_moments_μB": {"Nb2": 0.07, "Ru1": 0.39, "Ru3": 0.33}, "spin_polarisation_at_fermi_level_percent": 45, "list_of_orders": [{"order": "parallel spins", "energy_meV_per_magnetic_atom": 0}, {"order": "spins opposed in none of the Ru1–Ru3 pairs at 3.14 Å, none of the Ru1–Ru1 pairs at 3.16 Å and all of the Ru3–Ru3 pairs at 9.63 Å", "energy_meV_per_magnetic_atom": 1.9}, {"order": "spins opposed in half of the Ru1–Ru3 pairs at 3.14 Å, none of the Ru1–Ru1 pairs at 3.16 Å and all of the Ru3–Ru3 pairs at 9.63 Å", "energy_meV_per_magnetic_atom": 5.9}, {"order": "spins opposed in all of the Ru1–Ru3 pairs at 3.14 Å, none of the Ru1–Ru1 pairs at 3.16 Å and none of the Ru3–Ru3 pairs at 9.63 Å", "energy_meV_per_magnetic_atom": 8.3}]}, "structure": {"cell": {"a": 3.172, "c": 15.803}, "sites": [["Sc", "1a", 0, 0, 0], ["Nb", "2g", 0, 0, 0.2007], ["Nb", "2g", 0, 0, 0.4002], ["Ru", "1d", 0.5, 0.5, 0.5], ["Ru", "2h", 0.5, 0.5, 0.1058], ["Ru", "2h", 0.5, 0.5, 0.3031]], "relaxed_in": "r²SCAN", "starting_structure": "a calculated one from the Alexandria database"}, "ground_state": {"method": "r²SCAN", "program": "dft", "energy_above_hull_meV_per_atom": 59}, "notes_on_the_results": {"notes": ["By their coarse meshes of k-points, the list's energies can be several meV off.", "The magnetic order is undecided, since the lowest states are too close to rank with confidence. One of them has opposed spins and no net moment, and the values are for another. DFT often gives a metal weak moments that the real one lacks, so this one's may not be real.", "This is the lowest state found from 15 collinear starts. The list's distances and energies, per magnetic atom, are from rougher runs with fewer k-points, on the structure relaxed from parallel spins. With the two compared states relaxed and with the full k-points, the best other state lies 0.5 meV per magnetic atom higher. The list leaves out further states, from +8.8 up. The atoms that count as magnetic here are 3/5 of the Ru.", "The ground state leaves out spin–orbit coupling, which is strong on Ru, and can change or remove the moments, and with them the order and any gap."]}}